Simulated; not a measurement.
{"formula": "SrF", "space_group": "Fddd", "property": "relaxed structure and formation energy", "method": {"name": "r²SCAN", "program": "dft", "known_error": "On oxides and halides in our tests, it missed measured formation enthalpies by 0.07 eV per atom and volumes by 1% on average. Its competing phases and elements may have used any of our builds. Put on one zero, their energies agreed within 0.13 meV per atom in nine of ten, but about one magnetic run in fifty ended in another state."}, "notes": ["A learned potential took the relaxation's first steps, and DFT finished it. No distortion of lower symmetry was looked for, except any that an order of spins or orbitals brings, so the crystal may be unstable against one.", "The hull is built from a list of measured and predicted phases of these elements, in the same method. Most of those were relaxed by a learned potential and then loosely by DFT, which in a few left the potential's cell as it was.", "The states at the Fermi level are averaged over about 0.1 eV.", "The formation energy is relative to fcc Sr (ferromagnetic in r²SCAN, unlike the real metal; the moments lower that metal by about 8 meV per Sr atom) and F₂ molecules.", "Our list of phases has no other structure of this formula, so none was compared."], "structure": {"origin_choice": 2, "cell": {"a": 8.126, "b": 8.962, "c": 11.636}, "sites": [["Sr", "16f", 0.125, 0.3508, 0.125], ["F", "16g", 0.125, 0.125, 0.2513]], "relaxed_in": "r²SCAN", "before_relaxation": {"source": "a calculated one from the Alexandria database", "space_group": "Fddd", "origin_choice": 2, "cell": {"a": 8.235, "b": 8.908, "c": 11.766}, "sites": [["Sr", "16f", 0.125, 0.3547, 0.125], ["F", "16g", 0.125, 0.125, 0.2521]]}}, "values": {"formation_energy_eV_per_atom": -3.097, "energy_above_hull_meV_per_atom": 83, "cohesive_energy_eV_per_atom": 4.43, "band_gap_eV": 0.0, "states_at_fermi_level_per_eV_per_atom": 0.28, "unenhanced_sommerfeld_coefficient_mJ_per_K2_per_mol_of_atoms": 0.66, "density_g_per_cm3": 3.34, "volume_Å3_per_atom": 26.48, "magnetic_order": "none", "dimensions_of_bonding": 3, "is_polar": false, "nearest_neighbours_Å": {"Sr–F": 2.5}, "neighbours": {"Sr": "4 F at 2.50 Å [SrF₄, with angles of 72, 74, 114 and 170°]", "F": "4 Sr at 2.50 Å"}, "shortest_distances_of_other_pairs_Å": {"Sr–Sr": 3.98}, "lowest_mixture_of_other_formulas": [{"formula": "SrF2", "space_group": "Fm-3m", "share_of_atoms": 0.75, "formation_energy_eV_per_atom": -4.24, "structure_is_from": "the Materials Project"}, {"formula": "Sr", "share_of_atoms": 0.25}], "energy_above_that_mixture_meV_per_atom": 83}, "notes_on_the_results": {"notes": ["Through its 4 F, Sr shares edges with 3 Sr, and corners with 6 Sr (Sr–F–Sr 110 to 114°).", "No moments survive from a start with parallel spins.", "It has no gap, as the valence and conduction bands overlap, by at least 0.49 eV."]}, "run_times": {"relaxation_and_ground_state": ["The learned potential PET-MAD, first guess at the structure, which DFT may not use (8 atoms): 8 s on 4 vCPUs (AMD EPYC).", "r²SCAN single point, 4 runs (8 atoms): from 10 s (96 k-points, light settings) to 28 s (432 k-points) on 4 vCPUs (Intel Xeon), summing to 76 s.", "r²SCAN relaxation (8 atoms, 200 k-points, 5 steps): 7 s on 16 vCPUs (Intel Xeon).", "r²SCAN single point with band energies, 2 runs (8 atoms, 200 k-points): 9 s (bands at 193 k-points) and 17 s (bands at 602 k-points) on 16 vCPUs.", "r²SCAN single point with band energies, 2 runs (8 atoms, 200 k-points): 18 s (bands at 14 k-points) and 19 s (bands at 15 k-points) on 4 vCPUs (Intel Xeon).", "Together these used 17 vCPU-minutes."]}}